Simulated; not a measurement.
{"formula": "K2NpSe3", "space_group": "C2/m", "property": "magnetic ground state among collinear orders", "method": {"name": "r²SCAN+rVV10", "program": "dft", "known_error": "On compounds of Ce, Yb and the actinides in our tests, it told rightly whether a magnet has a net moment or is an antiferromagnet in 29 of 41, and gave moments to 30 of 43 that have no magnetic order."}, "notes": ["The moments are spins alone, and a site's is that within a sphere whose radius is about 0.4 of its atom's shortest bond.", "The values with spin–orbit coupling rest on a further run, with no atom moved and the spins started along c. All the others leave it out. A small change in an actinide's spin doesn't show that the coupling matters little.", "A partly filled 5f shell has several states in r²SCAN, and a calculation can end in one that is up to 0.1 eV per atom above the lowest, with another gap and another ranking of the magnetic orders.", "The moments on neptunium are the spins alone, without the orbital moment, which opposes the spin and is usually as large or larger. The real moments on neptunium, and their order, may be quite different, or they may vanish.", "The fillings of the 5f orbitals in these states weren't compared, so some of the difference between them may not be a coupling of the spins.", "r²SCAN puts the filled 5f levels of neptunium too high and the empty ones too low, so the real gap may be much wider than r²SCAN's.", "With spin–orbit coupling a gap in r²SCAN+rVV10 is usually too narrow, so it needn't be nearer the real one than the gap without."], "caution": "Some of these results are doubtful; see the notes after them.", "structure": {"cell": {"a": 7.469, "b": 12.922, "c": 7.967, "beta": 108.38}, "sites": [["K", "2a", 0, 0, 0], ["K", "2d", 0, 0.5, 0.5], ["K", "4g", 0, 0.3456, 0], ["Np", "4h", 0, 0.1678, 0.5], ["Se", "4i", 0.2014, 0, 0.7093], ["Se", "8j", 0.2423, 0.1854, 0.2867]], "relaxed_in": "r²SCAN+rVV10", "starting_structure": "a calculated one from the Alexandria database"}, "values": {"magnetic_order": "antiferromagnetic", "kind_of_order_is_decided_in_this_method": true, "net_moment_μB_per_formula_unit": 0.0, "site_moments_μB": {"Np": [3.06, -3.06]}, "with_spin_orbit": {"sizes_of_spin_moments_μB": {"Np": 2.9}}, "without_it_on_the_same_k_points": {"sizes_of_spin_moments_μB": {"Np": 3.06}}, "list_of_orders": [{"order": "spins opposed in half of the Np–Np pairs at 4.30 Å, all at 4.34 Å and half at 7.95 Å", "energy_meV_per_magnetic_atom": -109}, {"order": "spins opposed in all of the Np–Np pairs at 4.30 Å, all at 4.34 Å and none at 7.95 Å", "energy_meV_per_magnetic_atom": -109}, {"order": "the ground state's order (spins opposed in all of the Np–Np pairs at 4.30 Å, all at 4.34 Å and all at 7.95 Å)", "energy_meV_per_magnetic_atom": -109}, {"order": "spins opposed in none of the Np–Np pairs at 4.30 Å, none at 4.34 Å and all at 7.95 Å", "energy_meV_per_magnetic_atom": -0.1}, {"order": "parallel spins", "energy_meV_per_magnetic_atom": 0}]}, "ground_state": {"method": "r²SCAN+rVV10", "program": "dft", "energy_above_hull_meV_per_atom": 0}, "notes_on_the_results": {"notes": ["By their coarse meshes of k-points, the list's energies can be several meV off.", "Spins are opposed in all of the Np–Np pairs at 4.30 Å and in all at 4.34 Å. The spins form alternating (010) layers, 2.1 to 4.3 Å apart.", "This is the lowest state found from ten collinear starts. The list's distances and energies, per Np, are from rougher runs with fewer k-points, on the structure relaxed from parallel spins. With the full k-points, this state lies 109 meV per Np below parallel spins. The order that is lowest in the list has no final run to set against this one, so the pattern of the opposed spins is in doubt. In rougher runs, whose k-points may differ, another magnetic order lies only 0.3 meV per Np below the one that is given, and has a gap in r²SCAN+rVV10 that is about 0.3 eV narrower. Relaxing the crystal in its magnetic order failed or led to another order, so its structure is not its own minimum. The list leaves out further states, from +26 up."]}}